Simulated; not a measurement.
{"formula": "V6WMo", "space_group": "Amm2", "property": "orbital make-up of the electronic states", "method": {"name": "r²SCAN, with Löwdin's projections of the states", "program": "our DFT code", "known_error": "In our tests on 61 crystals, our DFT code and VASP agreed within 0.05 eV on a centre and 1 point on a share nine times in ten, but another choice of orbitals often changes a share by 10 to 60% of itself, and typically moves a centre by 0.1 eV, or by 0.3 for an early metal's d and 0.7 for a metal's p."}, "notes": ["Our DFT code projects the states on free atoms' orbitals, made orthogonal by Löwdin's method, and our own script averages over energy, so counts and shares are approximate.", "A shell's centre is the mean energy of the middle 80% of its filled states, over all its element's atoms, and its marks are the means around their 10% and 90% points. Its count includes its share of the bonds, so a formally empty shell has one too.", "Energies are from the Fermi level, and states are counted down to −17 eV. A shell may have gaps between its marks, so its centre is a mean and needn't be a level. Weight in a distant band can pull a mark far out, and the centre too.", "Densities of states are of both spins, and are converged to about 5%, except beside narrow peaks and in dips. Those at the Fermi level are averaged over about 0.1 eV, so beside a steep edge they take in its tail.", "The rest of the states lies in shells that aren't named, such as most elements' outer s, or in no orbital, as between the atoms. Most metals' empty p shells aren't projected on, so their neighbours' counts and shares take in part of that weight.", "These states are calculated without spin–orbit coupling, which would split W 5d."], "caution": "The crystal's structure or ground state is in some doubt; see the notes after the results.", "structure": {"cell": {"a": 4.302, "b": 6.065, "c": 8.538}, "sites": [["V", "2a", 0, 0, 0], ["V", "2b", 0.5, 0, 0.2397], ["V", "4d", 0, 0.2483, 0.7431], ["V", "4e", 0.5, 0.2496, 0.9942], ["W", "2a", 0, 0, 0.4894], ["Mo", "2b", 0.5, 0, 0.7464]], "relaxed_in": "r²SCAN", "starting_structure": "a calculated one from the Alexandria database"}, "values": {"filled_shells": {"V 3d": {"electrons_per_atom": 3.9, "centre_eV": -1.51, "lower_mark_eV": -3.3, "upper_mark_eV": -0.3}, "W 5d": {"electrons_per_atom": 5.1, "centre_eV": -2.2, "lower_mark_eV": -3.7, "upper_mark_eV": -0.6}, "Mo 4d": {"electrons_per_atom": 5.5, "centre_eV": -2.18, "lower_mark_eV": -3.7, "upper_mark_eV": -0.7}}, "states_at_the_fermi_level_per_eV_per_atom": 1.1, "mean_states_per_eV_per_atom_in_ranges_from_the_fermi_level": {"−1.5 to 0 eV": 1.49, "−0.3 to 0 eV": 1.22, "0 to 0.3 eV": 1.07, "0 to 1.5 eV": 0.68}, "shares_at_the_fermi_level_percent": {"V 3d": 78, "W 5d": 5, "Mo 4d": 5, "the rest": 13}, "states_at_the_fermi_level_per_eV_per_atom_of_its_element": {"V 3d": 1.13, "W 5d": 0.43, "Mo 4d": 0.42}}, "ground_state": {"method": "r²SCAN", "program": "our DFT code", "energy_above_hull_meV_per_atom": 8, "magnetic_order": "antiferromagnetic"}, "notes_on_the_results": {"notes": ["Within 1.5 eV of the Fermi level the density of states, per eV and atom and averaged over about 0.1 eV, is highest (1.82) at −0.60 eV. It stays above half of that from −2.18 to +0.28 eV, which reaches beyond those 1.5 eV. Within 1.5 eV of the Fermi level it is lowest (0.43) at +0.75 eV.", "The remaining notes are on the crystal's structure and ground state.", "DFT often gives a metal weak moments that the real one lacks, so this one's may not be real."]}, "run_times": {"this_property": ["Our DFT code, r²SCAN single point with density of states (16 atoms, 192 k-points, 1,320-point k-mesh for the density of states, spin-polarised): 5.5 min on 16 vCPUs (Intel Xeon)."]}}